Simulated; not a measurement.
{"formula": "C26H26Br2N4O2", "space_group": "P-1", "property": "electric field gradients and quadrupole couplings", "method": {"name": "r²SCAN+rVV10", "program": "dft", "known_error": "In our tests on 74 crystals, 83 quadrupole couplings of various elements lay typically 10% from the measured ones, and within 25% four times in five, though small ones can be far off."}, "notes": ["The gradients are for atoms at rest. Vzz is the tensor's principal value of largest size. A coupling is the size of eQVzz/h, for the isotope's tabulated quadrupole moment Q (Stone, IAEA, INDC(NDS)-0833, 2021). A site's number counts its element's sites in the structure's order.", "Our tests had no ²H, and no ¹⁴N in a molecule. Where water or a CH₃, NH₃ or NH₄ group turns, a measured coupling is an average, and can be far smaller."], "caution": "Some of these results are doubtful; see the notes after them.", "structure": {"cell": {"a": 4.651, "b": 7.524, "c": 16.749, "alpha": 95.63, "beta": 91.79, "gamma": 94.7}, "sites": [["C", "2i", 0.0833, 0.0024, 0.4669], ["C", "2i", 0.0884, 0.1542, 0.4137], ["C", "2i", 0.1459, 0.1969, 0.0628], ["C", "2i", 0.196, 0.1548, 0.2109], ["C", "2i", 0.2687, 0.2903, -0.0047], ["C", "2i", 0.282, 0.8803, 0.4311], ["C", "2i", 0.2982, 0.2641, 0.1437], ["C", "2i", 0.3343, 0.2647, 0.6711], ["C", "2i", 0.3458, 0.23, 0.2907], ["C", "2i", 0.3948, 0.2101, 0.9331], ["C", "2i", 0.3823, 0.7156, 0.4444], ["C", "2i", 0.3963, 0.9591, 0.364], ["C", "2i", 0.4204, 0.3581, 0.6074], ["H", "2i", -0.0384, 0.154, 0.216], ["H", "2i", 0.0845, 0.7825, 0.9334], ["H", "2i", 0.1603, 0.0524, 0.0511], ["H", "2i", 0.2567, 0.435, -0.0003], ["H", "2i", 0.2422, 0.0151, 0.1969], ["H", "2i", 0.2665, 0.4063, 0.1587], ["H", "2i", 0.2765, 0.3618, 0.31], ["H", "2i", 0.3053, 0.6447, 0.4934], ["H", "2i", 0.3362, 0.485, 0.5992], ["H", "2i", 0.4088, 0.066, 0.9268], ["H", "2i", 0.4848, 0.2839, 0.8859], ["H", "2i", 0.42, 0.7573, 0.7145], ["H", "2i", 0.4682, 0.7417, 0.8613], ["O", "2i", 0.0485, 0.714, 0.5821], ["N", "2i", 0.2827, 0.1192, 0.3552], ["N", "2i", 0.4167, 0.1067, 0.6862], ["Br", "2i", 0.0854, 0.371, 0.7466]], "relaxed_in": "r²SCAN+rVV10", "starting_structure": "a measured one from the Crystallography Open Database"}, "values": {"sites": {"C1": {"Vzz_1e21_V_per_m2": 2.13, "asymmetry": 0.43}, "C2": {"Vzz_1e21_V_per_m2": 2.98, "asymmetry": 0.6}, "C3": {"Vzz_1e21_V_per_m2": -0.58, "asymmetry": 0.6}, "C4": {"Vzz_1e21_V_per_m2": -0.7, "asymmetry": 0.97}, "C5": {"Vzz_1e21_V_per_m2": 3.12, "asymmetry": 0.5}, "C6": {"Vzz_1e21_V_per_m2": 1.34, "asymmetry": 0.91}, "C7": {"Vzz_1e21_V_per_m2": -0.42, "asymmetry": 0.61}, "C8": {"Vzz_1e21_V_per_m2": -2.86, "asymmetry": 0.28}, "C9": {"Vzz_1e21_V_per_m2": 3.66, "asymmetry": 0.26}, "C10": {"Vzz_1e21_V_per_m2": 2.56, "asymmetry": 0.48}, "C11": {"Vzz_1e21_V_per_m2": 4.02, "asymmetry": 0.32}, "C12": {"Vzz_1e21_V_per_m2": -2.27, "asymmetry": 0.87}, "C13": {"Vzz_1e21_V_per_m2": 2.01, "asymmetry": 0.47}, "H1": {"Vzz_1e21_V_per_m2": 2.74, "asymmetry": 0.04, "isotope": "2H", "quadrupole_coupling_size_MHz": 0.189, "highest_NQR_line_MHz": 0.144}, "H2": {"Vzz_1e21_V_per_m2": 2.7, "asymmetry": 0.01, "isotope": "2H", "quadrupole_coupling_size_MHz": 0.187, "highest_NQR_line_MHz": 0.141}, "H3": {"Vzz_1e21_V_per_m2": 2.71, "asymmetry": 0.02, "isotope": "2H", "quadrupole_coupling_size_MHz": 0.188, "highest_NQR_line_MHz": 0.142}, "H4": {"Vzz_1e21_V_per_m2": 2.79, "asymmetry": 0.05, "isotope": "2H", "quadrupole_coupling_size_MHz": 0.193, "highest_NQR_line_MHz": 0.147}, "H5": {"Vzz_1e21_V_per_m2": 2.71, "asymmetry": 0.04, "isotope": "2H", "quadrupole_coupling_size_MHz": 0.187, "highest_NQR_line_MHz": 0.142}, "H6": {"Vzz_1e21_V_per_m2": 2.74, "asymmetry": 0.03, "isotope": "2H", "quadrupole_coupling_size_MHz": 0.189, "highest_NQR_line_MHz": 0.143}, "H7": {"Vzz_1e21_V_per_m2": 2.67, "asymmetry": 0.07, "isotope": "2H", "quadrupole_coupling_size_MHz": 0.185, "highest_NQR_line_MHz": 0.142}, "H8": {"Vzz_1e21_V_per_m2": 2.86, "asymmetry": 0.02, "isotope": "2H", "quadrupole_coupling_size_MHz": 0.198, "highest_NQR_line_MHz": 0.149}, "H9": {"Vzz_1e21_V_per_m2": 2.83, "asymmetry": 0.08, "isotope": "2H", "quadrupole_coupling_size_MHz": 0.196, "highest_NQR_line_MHz": 0.151}, "H10": {"Vzz_1e21_V_per_m2": 2.92, "asymmetry": 0.05, "isotope": "2H", "quadrupole_coupling_size_MHz": 0.202, "highest_NQR_line_MHz": 0.154}, "H11": {"Vzz_1e21_V_per_m2": 2.95, "asymmetry": 0.05, "isotope": "2H", "quadrupole_coupling_size_MHz": 0.204, "highest_NQR_line_MHz": 0.156}, "H12": {"Vzz_1e21_V_per_m2": 2.69, "asymmetry": 0.07, "isotope": "2H", "quadrupole_coupling_size_MHz": 0.186, "highest_NQR_line_MHz": 0.143}, "H13": {"Vzz_1e21_V_per_m2": 2.72, "asymmetry": 0.03, "isotope": "2H", "quadrupole_coupling_size_MHz": 0.188, "highest_NQR_line_MHz": 0.142}, "O": {"Vzz_1e21_V_per_m2": -15.3, "asymmetry": 0.1, "isotope": "17O", "quadrupole_coupling_size_MHz": 9.48, "highest_NQR_line_MHz": 2.84}, "N1": {"Vzz_1e21_V_per_m2": -6.84, "asymmetry": 0.11, "isotope": "14N", "quadrupole_coupling_size_MHz": 3.38, "highest_NQR_line_MHz": 2.62}, "N2": {"Vzz_1e21_V_per_m2": -8.51, "asymmetry": 0.1, "isotope": "14N", "quadrupole_coupling_size_MHz": 4.21, "highest_NQR_line_MHz": 3.26}, "Br": {"Vzz_1e21_V_per_m2": 72.2, "asymmetry": 0.19, "Vzz_axis": "towards a neighbouring C", "isotope": "79Br", "quadrupole_coupling_size_MHz": 539, "highest_NQR_line_MHz": 271}}}, "ground_state": {"method": "r²SCAN+rVV10", "program": "dft", "energy_above_hull_meV_per_atom": 237, "magnetic_order": "none"}, "notes_on_the_results": {"notes": ["By Löwdin's projections, Br's p orbital along the axis of Vzz holds 1.21 electrons, and the two across it 1.93 each on average. These counts move charge from anions to cations, so they compare only between sites with like neighbours, and to about 0.03 electron. In our tests such counts followed large changes of a gradient, but not always those of about 10%.", "Where the asymmetry is near 1, Vzz's sign and axis say little.", "The remaining notes are on the crystal's structure and ground state.", "Its volume ends 5% smaller than in the measured structure from which it began. The calculation leaves out thermal and zero-point expansion.", "In our tests on crystals of molecules, so narrow a gap in r²SCAN+rVV10 was typically 25 to 40% narrower than HSE06's, which may itself be too narrow."]}, "run_times": {"this_property": ["r²SCAN+rVV10 single point with electric field gradients (60 atoms, 70 k-points): 28 s on 16 vCPUs (AMD EPYC).", "r²SCAN+rVV10 single point (60 atoms, 70 k-points): 50 s on 16 vCPUs (Intel Xeon).", "Together these used 21 vCPU-minutes."]}}